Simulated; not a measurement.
{"formula": "Cd(NH3)2B6O10N2H6", "space_group": "Fdd2", "property": "relaxed structure and formation energy", "method": {"name": "r²SCAN+rVV10", "program": "dft", "known_error": "On layered crystals in our tests, it missed measured formation enthalpies by 0.08 eV per atom and volumes by 1.9% on average. Its competing phases and elements may have used one too. Put on one zero, their energies agreed within 0.13 meV per atom in nine of ten, but about one magnetic run in fifty ended in another state."}, "notes": ["The hull is built from a list of measured and predicted phases of these elements, in the same method. Most of those were relaxed by a learned potential and then loosely by DFT, which in a few left the potential's cell as it was.", "The formation energy leaves out zero-point energy, which matters with so much hydrogen, and in our tests those of compounds rich in N–H bonds lay 0.06 to 0.19 eV per atom below their measured enthalpies.", "A label such as B1 counts that element's sites, in the structure's order.", "Our list of phases has no other structure of this formula, so none was compared.", "The gap in r²SCAN+rVV10 is typically 20 to 30% too narrow, by our tests."], "values": {"formation_energy_eV_per_atom": -1.507, "energy_above_hull_meV_per_atom": 0, "cohesive_energy_eV_per_atom": 4.99, "band_gap_eV": 4.85, "gap_is_direct": true, "least_direct_gap_eV": 4.85, "density_g_per_cm3": 2.71, "volume_Å3_per_atom": 7.54, "magnetic_order": "none", "dimensions_of_bonding": 2, "is_polar": true, "nearest_neighbours_Å": {"N–H": 1.01, "B–O": 1.36, "Cd–N": 2.28}, "neighbours": {"Cd": "2 N at 2.28 Å and 6 O (2 at 2.35, 2 at 2.51 and 2 at 2.92 Å) [2 more O at 3.37 Å]", "B1": "3 O (1 at 1.44, 1 at 1.46 and 1 at 1.47 Å) and 1 N at 1.60 Å", "B2": "4 O (2 at 1.46, 1 at 1.48 and 1 at 1.49 Å)", "B3": "3 O (1 at 1.36 and 2 at 1.37 Å)", "O1 and O5": "2 B at 1.37 to 1.49 Å (118 to 121° apart) and 1 Cd at 2.35 to 2.51 Å", "O2 and O3": "2 B at 1.36 to 1.47 Å (124 to 130° apart)", "O4": "2 B at 1.44 and 1.46 Å (128° apart) and 1 Cd at 2.92 Å", "N1": "3 H (1 at 1.01, 1 at 1.02 and 1 at 1.03 Å) and 1 Cd at 2.28 Å", "N2": "3 H (1 at 1.02 and 2 at 1.03 Å) and 1 B at 1.60 Å", "H1, H2, H3, H4 and H5": "1 N at 1.02 to 1.03 Å, facing 1 O at 1.83 to 2.00 Å (N–H···O 137 to 176°)", "H6": "1 N at 1.01 Å, facing 1 O at 2.72 Å (N–H···O 127°, beyond van der Waals contact)"}, "shortest_distances_of_other_pairs_Å": {"Cd–B": 3.03}, "lowest_mixture_of_other_formulas": [{"formula": "NH4B3O5", "space_group": "C2/c", "share_of_atoms": 0.473, "formation_energy_eV_per_atom": -1.793, "structure_is_from": "the Materials Project"}, {"formula": "NH3", "space_group": "P2_13", "share_of_atoms": 0.291, "formation_energy_eV_per_atom": -0.365, "structure_is_from": "the Materials Project"}, {"formula": "CdB2O4", "space_group": "P6_3", "share_of_atoms": 0.212, "formation_energy_eV_per_atom": -2.308, "structure_is_from": "the Materials Project"}, {"formula": "BN", "space_group": "P6_3/mmc", "share_of_atoms": 0.024, "formation_energy_eV_per_atom": -1.409, "structure_is_from": "the Materials Project"}], "energy_above_that_mixture_meV_per_atom": -30}, "structure": {"cell": {"a": 9.636, "b": 23.421, "c": 8.816}, "sites": [["Cd", "8a", 0, 0, 0.0055], ["B", "16b", 0.0237, 0.0694, 0.7021], ["B", "16b", 0.0474, 0.24, 0.9942], ["B", "16b", 0.0923, 0.2758, 0.7367], ["O", "16b", 0, 0.2514, 0.8362], ["O", "16b", 0.0486, 0.0577, 0.5403], ["O", "16b", 0.0775, 0.2703, 0.5839], ["O", "16b", 0.1186, 0.4379, 0.2497], ["O", "16b", 0.1225, 0.0395, 0.8003], ["N", "16b", 0.0073, 0.416, 0.6354], ["N", "16b", 0.0501, 0.1362, 0.7209], ["H", "16b", 0.0169, 0.3385, 0.1586], ["H", "16b", 0.0371, 0.1204, 0.0923], ["H", "16b", 0.042, 0.1501, 0.8312], ["H", "16b", 0.0464, 0.0713, 0.23], ["H", "16b", 0.1018, 0.3992, 0.943], ["H", "16b", 0.1063, 0.4067, 0.6656]], "relaxed_in": "r²SCAN+rVV10", "before_relaxation": {"source": "a calculated one from the Materials Project", "space_group": "Fdd2", "cell": {"a": 9.918, "b": 23.982, "c": 8.96}, "sites": [["Cd", "8a", 0, 0, 0], ["B", "16b", 0.0266, 0.0679, 0.7008], ["B", "16b", 0.0511, 0.2388, 0.9951], ["B", "16b", 0.0872, 0.2766, 0.7398], ["O", "16b", 0.0007, 0.2509, 0.8401], ["O", "16b", 0.0537, 0.0571, 0.5412], ["O", "16b", 0.0678, 0.2739, 0.5882], ["O", "16b", 0.1134, 0.4384, 0.2456], ["O", "16b", 0.1233, 0.0387, 0.8003], ["N", "16b", 0.0081, 0.4203, 0.6368], ["N", "16b", 0.0529, 0.1339, 0.7201], ["H", "16b", 0.0134, 0.3417, 0.1584], ["H", "16b", 0.0312, 0.1158, 0.0926], ["H", "16b", 0.0453, 0.1477, 0.8293], ["H", "16b", 0.0468, 0.068, 0.23], ["H", "16b", 0.1014, 0.3963, 0.9407], ["H", "16b", 0.106, 0.4138, 0.6652]]}}, "notes_on_the_results": {"notes": ["DFT reaches this structure both by itself and after a learned potential has taken the relaxation's first steps. No distortion of lower symmetry was looked for, except any that an order of spins or orbitals brings, so the crystal may be unstable against one.", "Through its 6 O and 2 N, Cd shares edges with 4 B, and corners with 4 B. Through its 3 O and 1 N, B1 shares an edge with 1 Cd, and corners with 3 B (B–O–B 121 to 128°). Through its 4 O, B2 shares an edge with 1 Cd, and corners with 1 Cd and 4 B (B–O–B 118 to 130°). Through its 3 O, B3 shares corners with 1 Cd and 3 B (B–O–B 118 to 130°).", "The strongest bonds, judged by their lengths, form layers, and the shortest contact between those is O–H at 1.83 Å. Between atoms other than H it is O–N at 2.80 Å.", "The formation energy is relative to hcp Cd, α-rhombohedral B, O₂ molecules, N₂ molecules and H₂ molecules.", "The relaxed crystal is itself among the listed phases, one from the Materials Project, and the Materials Project or the COD lists a sample in its space group.", "No moments survive from a start with parallel spins.", "The band gap is direct, at Γ."]}, "run_times": {"relaxation_and_ground_state": ["The learned potential PET-MAD, first guess at the structure, which DFT may not use (66 atoms): 24 s on 4 vCPUs (AMD EPYC).", "r²SCAN+rVV10 single point, 2 runs (66 atoms, 25 k-points, spin-polarised): 14 to 29 s each on 16 vCPUs (AMD EPYC).", "r²SCAN+rVV10 relaxation, 3 runs (66 atoms): from 27 s (15 k-points, 7 steps) to 43 s (96 k-points, 2 steps) on 16 vCPUs (AMD EPYC), summing to 1.7 min.", "r²SCAN+rVV10 single point with band energies, 2 runs (66 atoms, 25 k-points): 15 s (bands at 4 k-points) and 34 s (bands at 43 k-points) on 16 vCPUs (AMD EPYC).", "Together these used 53 vCPU-minutes."]}}